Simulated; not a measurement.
{"formula": "C8H10Cl2MnN4O2", "space_group": "C2/c", "property": "surface energy and band edges", "of": {"face": "(0 1 0)", "termination": "2 Cl, with 4 H (out of C2H4N2) at 0.58 Å, 2 H at 0.86 Å, 2 O (out of MnC2H2O2) at 1.18 Å, MnC2H2 (out of MnC2H2O2) at 1.60 Å, C2N2 (out of C2H4N2) at 2.06 Å and 2 C at 2.95 Å beneath it as cut"}, "method": {"name": "r²SCAN+rVV10 on a slab, with HSE06 for the band edges that are marked so", "program": "dft", "known_error": "Magnets with a gap are untested, and on ten faces of other crystals ionisation energies were on average 0.8 eV too low in r²SCAN and 0.4 eV off in HSE06, and up to 1.7 and 1.1 too low."}, "notes": ["The slab was started in the crystal's magnetic order, and no other was tried at the face.", "The band edges are the crystal's own, and leave out the face's states in the gap.", "Layers, chains or molecules can stay where the learned potential left them, with forces under the limit, so the outer atoms' moves are unsure.", "The moments are sizes, for each element's outermost atoms, however deep those lie. Each is within a sphere whose radius is about 0.4 of its atom's shortest bond, so a change in that bond at the face changes the value by that alone.", "The cut isn't flat, but goes round some atoms.", "The cut breaks only long contacts, 5.5 H–Cl (2.27 Å) per nm², for the two new faces together.", "The slab's atoms weren't shaken in DFT, so any distortion that orders the orbitals at the face may have been missed. In our tests with a U on six faces whose ions have a choice of orbitals, shaking lowered two surface energies, by 12 and 23%.", "The slab is bare and stoichiometric. A learned potential (PET-OMat) chose its cut and starting positions, from which r²SCAN+rVV10 relaxed it, with its middle held. A reconstruction may have been missed.", "The remaining notes are on the crystal's structure and ground state.", "Without a U, the gap in r²SCAN+rVV10 of a compound with moments on an open d shell can be several times too narrow.", "r²SCAN+rVV10 can choose the wrong magnetic order, or give one to a crystal that really has none."], "caution": "Some of these results are doubtful; see the notes after them.", "values": {"surface_energy_J_per_m2": 0.27, "ionisation_energy_eV": 5.88, "electron_affinity_eV": 4.49, "ionisation_energy_hse06_eV": 6.98, "electron_affinity_hse06_eV": 4.15, "gap_at_face_eV": 0.73, "filled_surface_states_above_valence_top_eV": 0.67, "tensile_surface_stress_averaged_over_directions_N_per_m": 0.1, "outer_atoms_move_out_from_slab_middle_A": {"Cl": -0.1}, "moment_within_spheres_of_topmost_atoms_μB": {"Mn": 4.24}, "their_moment_within_spheres_in_the_crystal_μB": {"Mn": 4.23}}, "structure": {"cell": {"a": 17.497, "b": 7.918, "c": 9.915, "beta": 123.67}, "sites": [["Mn", "4e", 0, 0.2191, 0.25], ["C", "8f", 0.0443, 0.0375, 0.5632], ["C", "8f", 0.1612, 0.2192, 0.631], ["C", "8f", 0.1628, 0.0488, 0.8279], ["C", "8f", 0.206, 0.1691, 0.7914], ["O", "8f", 0.0774, 0.2726, 0.9482], ["N", "8f", 0.0815, 0.0165, 0.2139], ["N", "8f", 0.0806, 0.1524, 0.5159], ["H", "8f", 0.0757, 0.3571, 0.8754], ["H", "8f", 0.0803, 0.3383, 0.0338], ["H", "8f", 0.1894, 0.3132, 0.5907], ["H", "8f", 0.1939, 0.0023, 0.9504], ["H", "8f", 0.2273, 0.2804, 0.1163], ["Cl", "8f", 0.1146, 0.4212, 0.2806]], "relaxed_in": "r²SCAN+rVV10", "starting_structure": "a measured one from the Crystallography Open Database", "slab": {"atoms": 270, "thickness_A": 19.8, "surface_cell": {"a": 9.92, "b": 14.56, "gamma": 89.2}}}, "ground_state": {"method": "r²SCAN+rVV10", "program": "dft", "energy_above_hull_meV_per_atom": 200, "magnetic_order": "antiferromagnetic"}, "notes_on_the_results": {"notes": ["Relaxed in a learned potential, the crystal itself gains a little by distorting, which may have lowered this surface energy by up to 0.02 J/m².", "Another cut of this face, which the learned potential puts about as low or lower, wasn't calculated to the end or failed a check.", "The remaining notes are on the crystal's structure and ground state.", "Its volume ends 6% smaller than in the measured structure from which it began. The calculation leaves out thermal and zero-point expansion."]}, "run_times": {"this_property": ["The learned potential PET-OMat, first guess at the structure, which DFT may not use (54 atoms): 14 s on 4 vCPUs (Intel Xeon).", "The learned potential PET-OMat, screening and relaxations of candidate slabs, 8 runs: from 9 s (at most 96 atoms) to 26 min (at most 200 atoms, 13 faces) on 16 vCPUs (AMD EPYC), summing to 50 min.", "r²SCAN+rVV10 relaxation in a fixed cell, 8 runs (spin-polarised, cell with vacuum): from 1.9 min (162 atoms, 6 k-points, 7 steps) to 8.6 min (270 atoms, 6 k-points, 9 steps) on 16 vCPUs (AMD EPYC), summing to 34 min.", "r²SCAN+rVV10 single point, 15 runs (spin-polarised): from 26 s (108 atoms, 4 k-points, cell with vacuum) to 5.2 min (162 atoms, 9 k-points, cell with vacuum) on 16 vCPUs, summing to 23 min.", "r²SCAN+rVV10 single point with band energies, 5 runs (spin-polarised): from 9 s (54 atoms, 16 k-points, bands at 1 k-point) to 6.1 min (270 atoms, 6 k-points, bands at 14 k-points, cell with vacuum) on 16 vCPUs (AMD EPYC), summing to 17 min.", "HSE06 single point with band energies (54 atoms, 16 k-points, bands at 2 k-points, spin-polarised): 93 s on 16 vCPUs (AMD EPYC).", "HSE06 single point, 4 runs (4 k-points, spin-polarised, cell with vacuum): from 2.1 min (108 atoms) to 13 min (162 atoms) on 16 vCPUs (AMD EPYC), summing to 30 min.", "Together these used 42 vCPU-hours.", "These runs were for 4 cuts of its faces together."]}}